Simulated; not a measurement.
{"formula": "ScGaTe2", "space_group": "R-3m", "property": "relaxed structure and formation energy", "method": {"name": "r²SCAN+rVV10", "program": "dft"}, "notes": ["A learned potential took the relaxation's first steps, and DFT finished it. No distortion of lower symmetry was looked for, except any that an order of spins or orbitals brings, so the crystal may be unstable against one.", "The values with spin–orbit coupling rest on a further run, with no atom moved. All the others leave it out.", "The hull is built from a list of measured and predicted phases of these elements, in the same method. Most of those were relaxed by a learned potential and then loosely by DFT, which in a few left the potential's cell as it was.", "In our tests the cohesive energies of 22 transition metals missed by 0.4 eV per atom on average, and a compound carries its elements' errors in proportion.", "The states at the Fermi level are averaged over about 0.1 eV.", "The formation energy is relative to hcp Sc (ferromagnetic in r²SCAN+rVV10, unlike the real metal; the moments lower that metal by about 40 meV per Sc atom), α-Ga and trigonal Te.", "Our list of phases has no other structure of this formula, so none was compared."], "values": {"formation_energy_eV_per_atom": -0.918, "energy_above_hull_meV_per_atom": 87, "cohesive_energy_eV_per_atom": 3.98, "band_gap_eV": 0.0, "states_at_fermi_level_per_eV_per_atom": 0.12, "unenhanced_sommerfeld_coefficient_mJ_per_K2_per_mol_of_atoms": 0.28, "density_g_per_cm3": 5.56, "volume_Å3_per_atom": 27.62, "magnetic_order": "none", "formation_energy_with_spin_orbit_eV_per_atom": -0.91, "band_gap_with_spin_orbit_eV": 0.0, "states_at_fermi_level_with_spin_orbit_per_eV_per_atom": 0.13, "dimensions_of_bonding": 3, "is_polar": false, "nearest_neighbours_Å": {"Sc–Te": 2.94, "Ga–Te": 3.12}, "neighbours": {"Sc": "6 Te at 2.94 Å [ScTe₆ octahedron]", "Ga": "6 Te at 3.12 Å [GaTe₆ octahedron, angles 84 to 96°]", "Te": "3 Sc at 2.94 Å and 3 Ga at 3.12 Å"}, "lowest_mixture_of_other_formulas": [{"formula": "Sc2Te3", "space_group": "Fddd", "share_of_atoms": 0.625, "formation_energy_eV_per_atom": -1.442, "structure_is_from": "the Materials Project"}, {"formula": "GaTe", "space_group": "C2/m", "share_of_atoms": 0.25, "formation_energy_eV_per_atom": -0.416, "structure_is_from": "the Materials Project"}, {"formula": "Ga", "share_of_atoms": 0.125}], "energy_above_that_mixture_meV_per_atom": 87}, "structure": {"cell": {"a": 4.164, "c": 22.072}, "sites": [["Sc", "3a", 0, 0, 0], ["Ga", "3b", 0, 0, 0.5], ["Te", "6c", 0, 0, 0.2564]], "relaxed_in": "r²SCAN+rVV10", "before_relaxation": {"source": "a calculated one from the Alexandria database", "space_group": "R-3m", "cell": {"a": 4.194, "c": 22.453}, "sites": [["Sc", "3a", 0, 0, 0], ["Ga", "3b", 0, 0, 0.5], ["Te", "6c", 0, 0, 0.2575]]}}, "notes_on_the_results": {"notes": ["Through its 6 Te, Sc shares edges with 6 Sc and 6 Ga, and corners with 6 Ga. Through its 6 Te, Ga shares edges with 6 Sc and 6 Ga, and corners with 6 Sc.", "The relaxed crystal is itself among the listed phases, one built by analogy with a form of TlScTe₂.", "No lower state came from starting with parallel spins.", "It has no gap, as the valence and conduction bands overlap, by at least 0.60 eV.", "With spin–orbit coupling it has no gap, as the valence and conduction bands overlap by at least 0.60 eV. Without it there is none, as they overlap by at least 0.60 eV. The two overlaps come from different k-points, so a change in them needn't all be the coupling's."], "on_the_method": {"known_error": "On compounds with a large volume per atom in our tests, it missed measured formation enthalpies by 0.06 eV per atom and volumes by 1.7% on average. Its competing phases and elements may have used any of our builds. Put on one zero, their energies agreed within 0.13 meV per atom in nine of ten, but about one magnetic run in fifty ended in another state."}}, "run_times": {"relaxation_and_ground_state": ["The learned potential PET-MAD, first guess at the structure, which DFT may not use (4 atoms): 12 s on 4 vCPUs (Intel Xeon).", "r²SCAN+rVV10 single point, 4 runs (4 atoms): from 5 s (338 k-points, light settings) to 8 s (338 k-points, spin-polarised, light settings) on 4 vCPUs (AMD EPYC), summing to 27 s.", "r²SCAN+rVV10 relaxation, 2 runs (4 atoms, 6 steps): 12 s (196 k-points) and 12 s (392 k-points) on 4 vCPUs (AMD EPYC).", "r²SCAN+rVV10 relaxation (4 atoms, 2,048 k-points, 6 steps): 16 s on 16 vCPUs (AMD EPYC).", "r²SCAN+rVV10 single point with band energies, 2 runs (4 atoms, 400 k-points): 8 s (bands at 21 k-points) and 12 s (bands at 213 k-points) on 4 vCPUs (AMD EPYC).", "r²SCAN+rVV10 single point with band energies (4 atoms, 400 k-points, bands at 739 k-points): 11 s on 16 vCPUs (AMD EPYC).", "r²SCAN+rVV10 single point with density of states (4 atoms, 1,372 k-points): 16 s on 4 vCPUs (AMD EPYC).", "r²SCAN+rVV10+SOC single point with density of states (4 atoms, 1,372 k-points): 13 s on 16 vCPUs (AMD EPYC).", "r²SCAN+rVV10+SOC single point with band energies (4 atoms, 1,372 k-points, bands at 8 k-points): 14 s on 16 vCPUs (AMD EPYC).", "Together these used 21 vCPU-minutes."]}}